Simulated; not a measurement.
{"formula": "La3Pd3Au2", "space_group": "P-62m", "property": "orbital make-up of the electronic states", "method": {"name": "r²SCAN, with Löwdin's projections of the states", "program": "our DFT code", "known_error": "In our tests on 61 crystals, our DFT code and VASP agreed within 0.05 eV on a centre and 1 point on a share nine times in ten, but another choice of orbitals often changes a share by 10 to 60% of itself, and typically moves a centre by 0.1 eV, or by 0.3 for an early metal's d and 0.7 for a metal's p."}, "notes": ["Our DFT code projects the states on free atoms' orbitals, made orthogonal by Löwdin's method, and our own script averages over energy, so counts and shares are approximate.", "A shell's centre is the mean energy of the middle 80% of its filled states, over all its element's atoms, and its marks are the means around their 10% and 90% points. Its count includes its share of the bonds, so a formally empty shell has one too.", "Energies are from the Fermi level, and states are counted down to −12 eV, or −17 for La 5d. A shell may have gaps between its marks, so its centre is a mean and needn't be a level. Weight in a distant band can pull a mark far out, and the centre too.", "Densities of states are of both spins, and are converged to about 5%, except beside narrow peaks and in dips. Those at the Fermi level are averaged over about 0.1 eV, so beside a steep edge they take in its tail.", "The rest of the states lies in shells that aren't named, such as most elements' outer s, or in no orbital, as between the atoms. Most metals' empty p shells aren't projected on, so their neighbours' counts and shares take in part of that weight.", "The d shell of La is wide enough to take in part of the neighbours' states, so its weight in the filled states and at the Fermi level can be too high.", "The f shell of La is empty in the free atom, so its count is mixed in from other states, and its weight in the filled states and at the Fermi level depends much on the projection.", "These states are calculated without spin–orbit coupling, which would split Au 5d."], "values": {"filled_shells": {"La 5d": {"electrons_per_atom": 2.1, "centre_eV": -2.61, "lower_mark_eV": -5.2, "upper_mark_eV": -0.3}, "La 4f": {"electrons_per_atom": 0.2, "centre_eV": -2.53, "lower_mark_eV": -4.9, "upper_mark_eV": -0.3}, "Pd 4d": {"electrons_per_atom": 9.3, "centre_eV": -3.07, "lower_mark_eV": -4.4, "upper_mark_eV": -2.1}, "Au 5d": {"electrons_per_atom": 9.5, "centre_eV": -4.94, "lower_mark_eV": -5.4, "upper_mark_eV": -3.6}}, "states_at_the_fermi_level_per_eV_per_atom": 0.36, "mean_states_per_eV_per_atom_in_ranges_from_the_fermi_level": {"−1.5 to 0 eV": 0.44, "−0.3 to 0 eV": 0.49, "0 to 0.3 eV": 0.35, "0 to 1.5 eV": 0.67}, "shares_at_the_fermi_level_percent": {"La 5d": 52, "Pd 4d": 8, "La 4f": 6, "Au 5d": 2, "the rest": 32}, "states_at_the_fermi_level_per_eV_per_atom_of_its_element": {"La 5d": 0.5, "La 4f": 0.061, "Pd 4d": 0.078, "Au 5d": 0.027}}, "structure": {"cell": {"a": 7.294, "c": 4.095}, "sites": [["La", "3f", 0.3373, 0, 0], ["Pd", "3g", 0.7729, 0, 0.5], ["Au", "2d", "1/3", "2/3", 0.5]], "relaxed_in": "r²SCAN", "starting_structure": "a calculated one, made by putting other elements into a structure from the Materials Project or the Crystallography Open Database and relaxing it with the learned potential PET-OMat"}, "ground_state": {"method": "r²SCAN", "program": "our DFT code", "energy_above_hull_meV_per_atom": 0, "magnetic_order": "none"}, "notes_on_the_results": {"notes": ["Within 1.5 eV of the Fermi level the density of states, per eV and atom and averaged over about 0.1 eV, is highest (1.23) at the upper end of that range. Within 1.5 eV of the Fermi level it is lowest (0.17) at −1.45 eV."]}, "run_times": {"this_property": ["Our DFT code, r²SCAN single point with density of states (8 atoms, 324 k-points, 1,936-point k-mesh for the density of states): 72 s on 4 vCPUs (AMD EPYC)."]}}